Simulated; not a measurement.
{"property": "adsorption energy", "adsorbate": "Cl", "adsorbate_name": "chlorine atom", "adsorbate_formula": "Cl", "surface": "bare amorphous InGaZnO₄", "series": ["Adsorption of single atoms on bare amorphous InGaZnO₄, changing the element"], "definition": "The energy of the slab with one adsorbate, less those of the relaxed clean slab and the free adsorbate, so that a negative one means binding. It has no zero-point, thermal or spin–orbit term.", "method": "Plane-wave PAW DFT, with a dipole correction and Gaussian smearing of 0.01 eV, extrapolated to none. r²SCAN+rVV10 relaxed the slabs at a cutoff of 570 eV with the Γ point. rev-vdW-DF2, RPBE-D3 and HSE06-D3 are self-consistent single points on those structures, at 510 eV. D3 is the dftd3 library's, with zero damping for RPBE and Becke–Johnson damping for HSE06. The free adsorbate is in a box, at Γ. The DFT code's cutoffs are the middle of a smooth edge, and its single points have its search for lower electronic states. Its runs with the adsorbate are spin-polarised, with the total moment held. This state may have a partly filled band, so it and the clean slab also had single points with a Γ-centred 3×3 mesh. Those move its energy in r²SCAN+rVV10 only by 0.00 eV, and the first mesh's values are kept.", "slab": "The slab was cut from a glass that the learned potential PET-MAD-S 1.6 quenched from the melt, and that r²SCAN+rVV10 relaxed to zero stress. Its lower part is held, and carries three split water molecules. That potential placed the water, and annealed the slab, and r²SCAN+rVV10 then chose among several forms. Its cell has 51 O, 12 Zn, 12 In, 12 Ga and 6 H, and one adsorbate on one side, which is 0.86 per nm².", "search": "The learned potential PET-MAD with D3 proposed poses from 64 starts and 8 further moves. DFT took a few steps in 10 trials, and went on to relax 2. The search didn't look for reactions with the surface or for sites beneath it, which may lie lower. Starts were put in contact, so a barrier may lie between the gas and a structure here.", "known_errors": "Against 25 measured energies of small molecules on bare MgO, TiO₂ and ZnO, r²SCAN+rVV10 passed our check. It missed them by 0.12 eV on average (20% of their mean), always binding too strongly, and changes between like cases by 0.08 eV (23%). The other methods' errors in the energies were 9% in rev-vdW-DF2, 17% in RPBE-D3, 24% in HSE06-D3 and 19% in ωB97M-V. None of those adsorbates had Cl, so this case counts as unchecked. In 76 adsorptions of molecules on silicon and, less often, its oxide and nitride, mostly weak ones, the mean differences from our values corrected to CCSD(T) were 8% (0.05 eV) for r²SCAN+rVV10, 10% for rev-vdW-DF2, 12% for ωB97M-V, 15% for RPBE-D3 and 17% for HSE06-D3. In 70 random cases, two searches that were at least as thorough as this one differed by over 0.05 eV in five (by up to 1.2 eV, or about 50%), and in a sixth only one of them found a minimum with the molecule whole. So a lower structure is missed in a few per cent or more. In 25 cases, 1.3 to 2 times the area moved the energy by 0.02 eV on average (1%), and 0.19 at most. In 27 cases on nine crystalline faces, a slab half as thick again moved it by 0.01 eV on average (1%) and 0.08 at most, but on rutile TiO₂(110) the thickness moved it by up to 0.3 eV (12%). ", "notes": ["This is one patch of 1.2 nm² of one glass, whose sites differ from each other and from other patches'."], "doubts": ["Some of these results are doubtful; see the notes after them."], "adsorption_energy_eV": {"r²SCAN+rVV10": -2.04, "rev-vdW-DF2": -1.99, "RPBE-D3": -1.85, "HSE06-D3": -1.41}, "the_same_from_half_of_Cl2_eV": {"r²SCAN+rVV10": -0.73, "rev-vdW-DF2": -0.57, "RPBE-D3": -0.56, "HSE06-D3": -0.09}, "in_r²SCAN+rVV10": {"geometry": {"about": "A bond here is a distance within 0.4 Å of the sum of two covalent radii, or 0.3 Å with H.", "binding": "It is bonded to 2 Zn of the surface.", "bonds_to_the_surface": {"adsorbate Cl to surface Zn (which had bonds to 3 O)": {"ang": [2.3, 2.36], "bond_index_ICOBI": [0.28, 0.24]}}, "height_of_its_lowest_Cl_over_the_outermost_O_ang": 0.4, "largest_move_in_the_slab_but_for_H_ang": {"Zn": 0.61}, "shortest_distance_to_its_periodic_images_ang": 10.76}, "parts_of_the_energy_eV": {"straining_the_slab": 1.27, "joining_the_two_in_those_shapes": -3.31}, "rVV10's_term_within_the_whole_eV": -0.12, "bader_charges_e": {"net_on_the_adsorbate's_atoms": -0.61, "at_its_closest_bonds_before_and_after": {"surface Zn (which had bonds to 3 O)": [1.28, 1.3]}}, "shift_of_the_vacuum_level_on_adsorption_eV": 0.16, "moments_muB": {"free_adsorbate": 1.0, "clean_slab": 0.0, "slab_with_the_adsorbate": 1.0, "of_which_on_the_adsorbate_by_hirshfeld": 0.0, "largest_on_an_atom_of_the_slab": {"O": 0.27}}, "vibrations": {"about": "Harmonic and unscaled. The slab is fixed but for atoms bonded to the adsorbate (unless 6.5 or more times as heavy as their partner), so some modes are partly the slab's. The zero-point change is with all of it fixed. The adsorbed list has only modes with over 12% of their kinetic energy on the adsorbate. Modes against the surface are rough, and those under 100 cm⁻¹ aren't listed.", "adsorbed_per_cm": [297], "change_of_zero_point_energy_on_adsorption_eV": 0.03}, "other_relaxed_structures": [{"binding": "It is bonded to 1 Zn of the surface.", "closest_bonds": ["adsorbate Cl to surface Zn (which had bonds to 3 O), 2.29 Å"], "energy_from_the_same_zero_eV": -1.81}], "structure": {"about": "In Å, from the slab's nearest atom, with z along the outward normal.", "cell_ang": [[10.829, 0.0, 0.0], [0.318, 10.751, 0.0], [0.0, 0.0, 28.0]], "adsorbate": ["Cl 1.08 -0.85 1.85"], "nearest_atoms_of_the_slab": ["Zn 0.00 0.00 0.00", "Zn 2.02 -2.47 0.42", "O 1.28 -1.26 -1.06", "O 1.01 -4.04 0.63", "Zn 3.19 -0.52 -0.94", "O 0.28 1.82 -0.49", "O 3.85 -2.13 -0.19", "O -1.86 -0.24 -0.60", "O -2.08 -3.07 1.10", "O 3.11 1.33 -0.90"]}}, "orbital_levels_from_the_vacuum_eV": {"about": "A thin slab's edges differ from a thick crystal's, and may be those of either face. An empty level within 1.2 eV of the vacuum is left out.", "r²SCAN+rVV10": {"clean_slab_over_the_whole_zone": {"highest_filled": -7.22, "lowest_empty": -5.28}, "free_adsorbate": {"highest_filled": -8.41, "lowest_empty": -7.13}, "with_the_adsorbate_on_the_mesh": {"highest_filled": -7.5, "lowest_empty": -7.4, "shares_of_those_on_the_adsorbate": [0.0, 0.0]}}, "HSE06": {"clean_slab_over_the_whole_zone": {"highest_filled": -8.01, "lowest_empty": -4.99}, "free_adsorbate": {"highest_filled": -9.18, "lowest_empty": -6.64}, "with_the_adsorbate_on_the_mesh": {"highest_filled": -7.98, "lowest_empty": -7.73, "shares_of_those_on_the_adsorbate": [0.0, 0.01]}}}, "notes_on_the_results": {"doubts": ["With the adsorbate the slab has little or no gap in r²SCAN+rVV10, so the energy may depend more than usual on the cell, the mesh and the functional."]}, "runs_below": "They are those on the slab with its adsorbate, and any that ran out of memory. The references' had like inputs, and are left out with their warnings. The first steps were stopped after six on purpose, which the DFT code can call a failure.", "run_times": ["search for poses with the learned potential PET-MAD-S 1.6.0 and D3 (94 atoms): 606 s on 16 vCPUs (AMD EPYC).", "r²SCAN+rVV10 first steps from several poses in the DFT code, 3 runs (94 atoms): 331 to 676 s each on 8 vCPUs (AMD EPYC).", "r²SCAN+rVV10 relaxation (94 atoms): 129 s on 8 vCPUs (AMD EPYC).", "r²SCAN+rVV10 forces at displaced structures, for vibrations, in the DFT code (94 atoms): 1,125 s on 8 vCPUs (AMD EPYC).", "r²SCAN+rVV10 single point, 2 runs (94 atoms): 175 to 346 s each on 8 vCPUs (AMD EPYC).", "rev-vdW-DF2 and RPBE single points (94 atoms): 233 s on 8 vCPUs (AMD EPYC).", "HSE06 single point (94 atoms): 25 s on one H200.", "r²SCAN+rVV10 single point (94 atoms): 794 s on 16 vCPUs (AMD EPYC)."]}